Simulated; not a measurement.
{"material": "amorphous SiO₂/largely crystalline HfO₂ with an oxide layer of 75% Pb and 25% Cs", "family": "dipole layers between amorphous silica and largely crystalline hafnia", "design": {"dopant": "Cs", "codopant": "Pb", "share": 75}, "added_cations_1e14_per_cm2": {"Cs": 1.81, "Pb": 5.44}, "method": "Learned potentials made this structure. NEP89 quenched the two films, and PET-MAD relaxed them, and then, with every mass set to 25 u, melted the middle of the stack at 5000 K, held it at 3200 K for 4.5 ps, cooled it to 1400 K in 9 ps and then to 100 K, and relaxed it. r²SCAN at 500 eV (PAW, Γ point, dipole correction) then relaxed it for up to 12 steps, towards 0.12 eV/Å. Atoms tagged 0 stayed where the potentials put them, and those tagged 2 moved as one body. The undoped stacks' and crystalline oxides' values were calculated beforehand in the DFT code, with the same PAW files. A threshold shift is the vacuum step of a blank, which is the same stack with a layer of HfO₂, less this stack's.", "check_against_measurements": "This method missed its check: for six elements, differences between mean shifts were 0.32 V off, where 0.25 was allowed and predicting no change gives 0.44. That supports a large change's direction, and not its size. The other quantities are unchecked. No measured shift was compared for Cs. No measured shift was compared for Pb.", "limits": "There is no silicon channel, gate metal or fixed charge, and the layer was put at the interface by hand. The potentials have no explicit long-range electrostatics. PET-MAD's energies favour large dipoles more than r²SCAN's do, so it probably exaggerates differences between layers. The slab's free faces can set its gap. The melt's height is fixed by an assumed volume for each oxide, which the added thickness mostly repeats.", "note": "This is one small glass. Its step scatters from glass to glass by 0.6 to 1.2 V, depending on the layer, so only the mean of many is a prediction. A state's shares are as the DFT code divides it among the atoms, and another division would give other shares.", "zero_of_the_shifts": "The blank only adds HfO₂ to HfO₂, which should shift nothing, yet its vacuum step lies 0.26 ± 0.05 V from that of the stack with no layer, for an unknown cause. So the zero of these shifts is unsure by about that much, and those from the blank were mostly more negative than the measured ones.", "threshold_shift_of_all_cells_V": {"mean": -1.32, "standard_error": 0.08, "cells": 127, "mean_from_the_stack_with_no_layer": -1.052}, "r2SCAN": {"vacuum_step_hafnia_less_silica_eV": -0.829, "slab_gap_eV": 3.61, "highest_filled_state_shares": {"O": 0.74, "Si": 0.01, "Hf": 0.03, "Pb": 0.22, "Cs": 0.0}, "lowest_empty_state_shares": {"O": 0.42, "Si": 0.02, "Hf": 0.05, "Pb": 0.5, "Cs": 0.01}, "threshold_shift_V": -0.848, "largest_force_left_eV_per_angstrom": 0.058, "dopants": {"Cs": {"effective_coordination_number": 6.48, "oxygen_bond_angstrom": 3.204, "share_of_its_oxygens_on_Si": 0.79, "share_of_its_oxygens_on_Hf": 0.36}, "Pb": {"effective_coordination_number": 3.86, "oxygen_bond_angstrom": 2.393, "share_of_its_oxygens_on_Si": 0.45, "share_of_its_oxygens_on_Hf": 0.65}}, "Si_O_Si_bridges": 43, "oxygens_on_one_Si": 10, "O_O_bonds": 0}, "structure_from_the_learned_potentials": {"cell_angstrom": [10.5, 10.5, 30.0], "elements": "O O O O Si O O Si Si Si O O Si O O O O Si Si O O O O O Si Si O Si O O O O O Si Si Si O Si Si Si Si O O O O O O Si O O O O O O O O O O Si Si Si O O Si O O Si O O O Si O O O Hf O O Hf O O O Hf O O Hf O Hf Hf O O O O Hf Hf Hf O O O Hf Hf O O O O O O O Hf Hf Hf Hf O O Hf Hf O O O O Hf O O Hf Hf O Hf O Hf O O O Hf O O O O O O Hf O O O O O Pb Pb O O Cs O O Pb O Pb O Pb O Pb Cs", "tags": "010010111110011101101110100110101000000001110010011010100001000001101110212112121222212221121112211222222211111112221111121121121212121222221211111111111111111", "positions_angstrom": [[6.782, 2.084, 7.562], [8.285, 8.48, 10.917], [2.41, 1.189, 8.359], [6.141, 0.869, 5.322], [1.546, 5.928, 12.137], [6.708, 7.78, 6.59], [5.753, 7.174, 12.209], [10.427, 0.615, 11.586], [10.397, 5.226, 9.839], [5.457, 7.236, 10.621], [7.434, 3.612, 16.093], [4.824, 8.987, 5.443], [7.979, 6.825, 7.008], [7.605, 1.528, 18.91], [4.358, 6.264, 9.969], [1.17, 5.951, 10.557], [10.348, 5.186, 8.244], [2.452, 0.343, 9.762], [8.211, 7.262, 9.891], [9.706, 1.882, 7.964], [1.255, 0.778, 10.716], [0.008, 9.806, 12.542], [9.105, 5.996, 10.418], [5.014, 4.557, 7.759], [5.225, 10.312, 10.809], [10.426, 5.354, 6.628], [1.465, 5.712, 6.176], [0.554, 3.337, 11.878], [2.222, 9.302, 9.334], [2.702, 5.34, 8.454], [10.349, 3.708, 10.462], [10.083, 3.88, 6.072], [2.106, 2.952, 11.746], [9.359, 0.531, 8.798], [7.016, 2.098, 5.949], [4.957, 0.007, 6.05], [5.346, 5.989, 5.5], [6.513, 0.741, 8.419], [1.21, 9.049, 8.082], [5.143, 7.518, 6.11], [9.977, 2.309, 6.418], [6.73, 6.634, 9.828], [2.37, 9.625, 13.862], [0.527, 4.728, 12.79], [9.336, 6.486, 6.133], [7.905, 10.429, 8.437], [3.729, 0.456, 10.739], [2.366, 6.455, 7.327], [0.948, 1.643, 6.083], [5.212, 8.812, 10.2], [6.087, 0.9, 9.959], [7.331, 5.355, 7.198], [0.203, 8.425, 14.864], [8.602, 1.874, 5.609], [4.077, 3.761, 10.225], [1.222, 7.476, 7.872], [6.362, 3.542, 5.549], [3.753, 7.246, 6.973], [2.174, 0.802, 6.763], [3.518, 3.768, 11.788], [5.979, 4.816, 6.478], [10.334, 9.829, 8.357], [5.356, 10.391, 7.648], [4.13, 4.898, 9.075], [1.809, 9.721, 6.735], [3.044, 5.283, 12.308], [7.422, 5.173, 16.512], [3.577, 0.885, 5.942], [9.292, 0.723, 10.43], [4.51, 2.991, 12.757], [1.009, 8.845, 13.502], [8.545, 7.534, 8.328], [7.602, 5.652, 22.852], [7.568, 6.753, 19.237], [2.35, 6.771, 23.148], [8.023, 9.394, 18.626], [9.42, 6.98, 20.996], [9.352, 1.519, 23.15], [2.297, 7.032, 20.876], [7.6, 8.178, 22.66], [5.935, 5.41, 17.292], [4.1, 4.187, 24.248], [4.092, 2.93, 22.665], [5.851, 8.143, 24.611], [2.35, 1.522, 23.15], [6.123, 0.834, 16.708], [5.852, 6.769, 23.143], [4.1, 9.436, 24.246], [2.353, 5.337, 24.678], [0.849, 4.597, 19.256], [2.351, 2.178, 20.823], [0.597, 8.177, 22.662], [7.636, 8.303, 20.542], [0.428, 3.017, 20.463], [6.469, 2.561, 17.586], [5.854, 5.335, 24.672], [0.598, 2.928, 22.667], [7.26, 6.246, 15.281], [6.034, 9.928, 18.104], [5.852, 1.52, 23.148], [9.351, 2.892, 24.62], [2.348, 8.144, 24.618], [5.85, 0.084, 24.675], [2.352, 0.086, 24.676], [4.1, 0.405, 22.856], [7.6, 2.927, 22.664], [9.225, 4.22, 20.642], [9.404, 5.743, 19.331], [7.504, 2.951, 20.571], [4.297, 2.964, 20.528], [4.146, 8.5, 20.419], [1.339, 7.387, 12.761], [0.419, 9.745, 18.794], [0.6, 9.433, 24.247], [7.601, 9.432, 24.245], [9.352, 0.082, 24.676], [7.261, 4.089, 18.892], [9.345, 9.521, 20.859], [3.748, 4.648, 19.537], [9.325, 0.373, 19.356], [5.822, 7.04, 21.045], [7.601, 0.403, 22.858], [2.359, 6.019, 19.012], [5.757, 5.655, 19.461], [9.35, 8.141, 24.614], [0.639, 8.456, 20.498], [4.812, 2.393, 18.648], [7.602, 4.186, 24.245], [5.989, 9.45, 20.239], [9.35, 5.335, 24.674], [5.868, 1.738, 21.074], [0.601, 4.184, 24.251], [5.875, 4.277, 20.936], [5.85, 2.895, 24.616], [4.237, 7.059, 19.007], [0.601, 0.401, 22.857], [0.603, 5.65, 22.858], [2.35, 2.894, 24.622], [9.353, 6.769, 23.145], [4.092, 8.18, 22.662], [9.284, 1.698, 21.02], [4.1, 5.654, 22.857], [8.84, 5.629, 17.253], [0.439, 7.114, 18.933], [1.691, 8.468, 16.58], [7.322, 8.601, 12.868], [10.298, 2.016, 12.491], [4.126, 9.615, 18.564], [0.562, 3.81, 16.144], [2.326, 6.368, 17.044], [5.678, 10.31, 12.366], [4.986, 6.884, 15.823], [6.205, 8.432, 16.818], [8.468, 8.013, 16.515], [2.385, 9.586, 20.571], [2.375, 0.606, 18.8], [0.1, 1.922, 18.853], [4.082, 0.84, 13.687], [7.25, 4.192, 12.569]]}, "structure_after_r2SCAN": {"cell_angstrom": [10.5, 10.5, 30.0], "elements": "O O O O Si O O Si Si Si O O Si O O O O Si Si O O O O O Si Si O Si O O O O O Si Si Si O Si Si Si Si O O O O O O Si O O O O O O O O O O Si Si Si O O Si O O Si O O O Si O O O Hf O O Hf O O O Hf O O Hf O Hf Hf O O O O Hf Hf Hf O O O Hf Hf O O O O O O O Hf Hf Hf Hf O O Hf Hf O O O O Hf O O Hf Hf O Hf O Hf O O O Hf O O O O O O Hf O O O O O Pb Pb O O Cs O O Pb O Pb O Pb O Pb Cs", "tags": "010010111110011101101110100110101000000001110010011010100001000001101110212112121222212221121112211222222211111112221111121121121212121222221211111111111111111", "positions_angstrom": [[6.782, 2.084, 7.562], [8.392, 8.479, 10.89], [2.41, 1.189, 8.359], [6.141, 0.869, 5.322], [1.563, 5.966, 12.07], [6.708, 7.78, 6.59], [5.682, 7.287, 12.208], [10.435, 0.695, 11.523], [10.435, 5.219, 9.827], [5.451, 7.296, 10.614], [7.137, 4.15, 15.433], [4.824, 8.987, 5.443], [7.979, 6.825, 7.008], [7.237, 2.047, 18.156], [4.39, 6.298, 9.917], [1.206, 5.978, 10.492], [10.348, 5.186, 8.244], [2.447, 0.361, 9.759], [8.252, 7.253, 9.896], [9.706, 1.882, 7.964], [1.245, 0.912, 10.642], [0.032, 9.846, 12.384], [9.13, 5.964, 10.401], [5.014, 4.557, 7.759], [5.217, 10.38, 10.829], [10.426, 5.354, 6.628], [1.465, 5.712, 6.176], [0.624, 3.352, 11.867], [2.191, 9.317, 9.357], [2.702, 5.34, 8.454], [10.467, 3.695, 10.422], [10.083, 3.88, 6.072], [2.183, 2.965, 11.874], [9.359, 0.531, 8.798], [7.016, 2.098, 5.949], [4.957, 0.007, 6.05], [5.346, 5.989, 5.5], [6.513, 0.741, 8.419], [1.21, 9.049, 8.082], [5.143, 7.518, 6.11], [9.977, 2.309, 6.418], [6.759, 6.656, 9.903], [2.273, 9.552, 13.911], [0.545, 4.776, 12.714], [9.336, 6.486, 6.133], [7.905, 10.429, 8.437], [3.716, 0.481, 10.724], [2.366, 6.455, 7.327], [0.948, 1.643, 6.083], [5.254, 8.882, 10.196], [6.078, 0.951, 9.947], [7.331, 5.355, 7.198], [-0.022, 8.513, 14.647], [8.602, 1.874, 5.609], [4.074, 3.786, 10.248], [1.222, 7.476, 7.872], [6.362, 3.542, 5.549], [3.753, 7.246, 6.973], [2.174, 0.802, 6.763], [3.567, 3.827, 11.829], [5.979, 4.816, 6.478], [10.334, 9.829, 8.357], [5.356, 10.391, 7.648], [4.13, 4.898, 9.075], [1.809, 9.721, 6.735], [3.066, 5.352, 12.279], [7.188, 5.705, 15.889], [3.577, 0.885, 5.942], [9.267, 0.78, 10.411], [4.617, 3.155, 12.814], [0.924, 8.857, 13.372], [8.545, 7.534, 8.328], [7.311, 6.259, 22.172], [7.324, 7.311, 18.561], [2.059, 7.378, 22.468], [7.728, 9.967, 17.967], [9.152, 7.583, 20.325], [9.061, 2.127, 22.47], [2.025, 7.639, 20.223], [7.309, 8.786, 21.98], [5.695, 6.007, 16.615], [3.809, 4.795, 23.568], [3.801, 3.538, 21.985], [5.559, 8.751, 23.931], [2.059, 2.13, 22.47], [5.693, 1.43, 15.9], [5.561, 7.377, 22.463], [3.808, 10.044, 23.566], [2.062, 5.944, 23.998], [0.61, 5.188, 18.678], [2.057, 2.756, 20.138], [0.306, 8.785, 21.982], [7.348, 8.882, 19.864], [0.122, 3.587, 19.794], [6.105, 3.137, 16.904], [5.562, 5.943, 23.992], [0.307, 3.536, 21.987], [7.142, 6.782, 14.668], [5.757, 10.52, 17.393], [5.56, 2.128, 22.468], [9.06, 3.5, 23.94], [2.057, 8.752, 23.938], [5.559, 0.692, 23.995], [2.06, 0.694, 23.996], [3.809, 1.013, 22.176], [7.309, 3.535, 21.984], [8.909, 4.794, 19.931], [9.196, 6.334, 18.692], [7.193, 3.519, 19.887], [4.006, 3.542, 19.85], [3.876, 9.108, 19.752], [1.308, 7.417, 12.662], [0.101, 10.359, 18.188], [0.309, 10.04, 23.567], [7.31, 10.04, 23.565], [9.06, 0.69, 23.996], [6.861, 4.592, 18.2], [9.033, 10.119, 20.214], [3.512, 5.22, 18.856], [9.005, 0.949, 18.698], [5.556, 7.634, 20.366], [7.31, 1.01, 22.178], [2.13, 6.587, 18.38], [5.483, 6.243, 18.785], [9.059, 8.749, 23.934], [0.356, 9.068, 19.838], [4.446, 2.903, 17.965], [7.311, 4.794, 23.565], [5.713, 10.035, 19.547], [9.059, 5.943, 23.994], [5.576, 2.319, 20.384], [0.31, 4.792, 23.571], [5.596, 4.863, 20.272], [5.558, 3.503, 23.936], [3.97, 7.662, 18.355], [0.31, 1.009, 22.177], [0.312, 6.258, 22.178], [2.058, 3.502, 23.942], [9.062, 7.376, 22.465], [3.801, 8.788, 21.982], [8.963, 2.284, 20.339], [3.809, 6.261, 22.177], [8.606, 6.059, 16.678], [0.204, 7.709, 18.262], [1.621, 8.981, 16.173], [7.362, 8.692, 12.812], [10.319, 2.062, 12.468], [3.865, 10.234, 17.892], [0.436, 4.307, 15.708], [2.179, 6.82, 16.421], [5.691, 10.437, 12.371], [4.734, 7.424, 15.057], [5.903, 9.075, 16.079], [8.334, 8.504, 16.04], [2.11, 10.19, 19.881], [2.09, 1.206, 18.105], [-0.239, 2.53, 18.175], [4.299, 1.074, 13.828], [7.305, 4.249, 12.277]]}, "run_times": ["melt and quench of 2 cells with the learned potential PET-MAD, 64 runs (159 atoms): 3,173 to 6,071 s each on 4 vCPUs (AMD EPYC).", "r²SCAN relaxation, 127 runs (159 atoms): 117 to 1,198 s each on 16 vCPUs (AMD EPYC, Intel Xeon).", "HSE06 single point, 4 runs (159 atoms): 474 to 796 s each on 16 vCPUs (AMD EPYC, Intel Xeon)."]}